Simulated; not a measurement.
{"material": "amorphous Ta₉₄Te₆ oxide", "family": "optical oxide films and glasses", "design": {"base": "Ta", "second": "Te", "second_percent": 6, "third": null, "third_percent": 0, "fourth": null, "fourth_percent": 0}, "nominal_atomic_percent": {"O": 71.18, "Ta": 27.09, "Te": 1.73}, "method": "One cell of this glass, which learned potentials quenched from the melt and DFT then relaxed. One cell's values scatter about the glass's. Springs kept the hot anions from pairing. So fast a quench leaves more disorder than a real glass has, and the composition may really crystallise or unmix. VASP then calculated the cells in r²SCAN+rVV10 at one k-point, without spin. A cell counts as relaxed if no force is over 0.15 eV/Å. A learned potential proposes how the ions follow a strain or a field, and directions in which it slides are pinned. That can leave one cell's modulus a fifth too high. The moduli are Voigt's averages, an upper bound. Neighbours are counted within 1.32 times the cation's usual distance to its three nearest anions, and their means are over the cations. The mean bond length averages each kind of bond's median. The formation energy is from the elements' crystals and molecules, whose runs had their own cutoff and k-meshes, with no correction. The electrons' responses are plain r²SCAN's. The spectrum is of independent electrons on a finer mesh, with the empty bands raised by HSE06's shift. Tauc's line is fitted where α is 30,000 to 200,000 per cm, and no gap is given where it ends well below the cells' lowest transitions. The index is at 633 nm, from ε∞ in a finite field, with that spectrum's dispersion.", "check_against_measurements": {"summary": "Against measurements on dense films and bulk glasses of oxides and oxynitrides, this method's mean error, and its root-mean-square error in a change, were: density 1% low and 5% (45 cases); Young's modulus 18% low and 21% (29 cases); index 1% high and 3% (34 cases); dielectric constant κ 3% low and 37% (76 cases); Tauc gap 13% low and 23% (31 cases, and 1 with no value). Over amorphous materials of all sorts, they were 1% high and 2% for 50 bond lengths, and 1% high and 13% for 53 coordination numbers. No formation energy or thermal conductivity was compared.", "properties": {"density": {"bar": "met", "least_change_taken_as_resolved": "12%"}, "Young's modulus": {"bar": "missed, with an error in a change of 21% (23% among films), against a bar of 11% and 64% for predicting no change", "least_change_taken_as_resolved": "26%"}, "refractive index": {"bar": "missed, with an error in a change of 4.1% among films, against a bar of 3.5% and 19% for predicting no change", "least_change_taken_as_resolved": "7%"}, "dielectric constant κ": {"bar": "missed, with an error in a change of 37% (45% among films), against a bar of 15% and 90% for predicting no change", "least_change_taken_as_resolved": "57%"}, "Tauc gap": {"bar": "missed, with an error in a change of 23%, against a bar of 9% and 39% for predicting no change", "least_change_taken_as_resolved": "26%"}, "mean bond length": {"bar": "missed, with an error in a change of 2.7% among films, against a bar of 2% and 22% for predicting no change", "least_change_taken_as_resolved": "4%"}, "mean coordination number": {"bar": "missed, with an error in a change of 13% (15% among films), against a bar of 10% and 69% for predicting no change", "least_change_taken_as_resolved": "17%"}}}, "atoms_in_the_cell": {"O": 69, "Ta": 26, "Te": 2}, "density_g_per_cm3": 7.302, "youngs_modulus_gpa": 83.306, "mean_coordination": 5.393, "mean_bond_length_angstrom": 1.95, "formation_energy_ev_per_atom": -2.893, "static_dielectric_constant": 19.41, "refractive_index": 2.104, "tauc_gap_ev": 4.439, "bulk_modulus_gpa": 55.678, "shear_modulus_gpa": 33.306, "electronic_dielectric_constant": 4.236, "hse06_gap_between_levels_at_gamma_ev": 4.438, "failures": [], "structure_from_the_learned_potential": {"cubic_cell_side_angstrom": 11.148, "positions_angstrom": {"O": [[1.817, 3.947, 6.731], [2.055, 5.645, 4.153], [7.575, 10.501, 6.183], [7.518, 10.204, 0.848], [2.136, 0.418, 5.239], [4.941, 1.634, 0.085], [11.023, 5.775, 5.457], [8.252, 7.987, 5.457], [0.496, 3.653, 3.169], [0.018, 7.561, 2.889], [4.571, 1.766, 2.904], [4.002, 7.287, 7.85], [5.948, 5.817, 8.67], [10.406, 3.363, 10.121], [6.08, 8.407, 7.264], [4.406, 10.803, 7.813], [4.706, 2.89, 8.973], [10.053, 2.421, 1.511], [6.819, 0.809, 8.034], [7.977, 3.964, 1.76], [3.234, 8.751, 9.675], [2.771, 4.954, 8.973], [8.578, 3.157, 4.113], [4.611, 7.813, 1.857], [0.228, 9.329, 9.428], [10.196, 10.346, 7.122], [0.933, 9.028, 0.87], [4.655, 10.583, 1.539], [1.775, 10.183, 7.549], [2.848, 3.366, 4.269], [9.961, 7.623, 7.291], [6.614, 9.176, 3.371], [4.204, 1.8, 6.259], [0.71, 8.562, 5.62], [7.309, 5.833, 6.642], [5.524, 7.188, 5.15], [2.627, 2.849, 1.3], [2.157, 0.464, 2.558], [2.333, 1.884, 8.095], [10.836, 2.826, 5.338], [0.232, 0.865, 9.57], [8.065, 7.239, 9.165], [6.702, 7.727, 0.518], [4.075, 5.04, 2.168], [1.556, 5.794, 1.544], [7.744, 1.971, 11.102], [8.701, 5.781, 4.279], [10.859, 0.611, 3.92], [5.19, 10.229, 5.417], [6.046, 9.289, 9.849], [5.804, 4.412, 0.095], [4.02, 6.456, 10.746], [1.056, 6.837, 10.496], [8.545, 0.91, 2.824], [8.365, 5.07, 10.464], [10.268, 5.494, 1.165], [2.384, 0.203, 11.082], [9.252, 1.647, 8.105], [2.615, 8.49, 3.688], [10.269, 11.01, 0.622], [6.349, 1.74, 5.081], [8.561, 10.055, 9.393], [7.21, 3.451, 8.817], [6.598, 6.015, 2.4], [9.595, 7.979, 0.274], [4.457, 4.663, 6.61], [9.369, 5.045, 7.56], [1.455, 7.349, 7.963], [5.822, 4.148, 4.209]], "Ta": [[8.605, 11.022, 7.808], [10.078, 2.301, 3.487], [9.2, 6.351, 6.091], [4.774, 9.051, 8.6], [5.402, 6.315, 6.896], [6.101, 2.873, 10.319], [7.787, 5.23, 8.659], [2.611, 6.885, 9.462], [3.535, 1.068, 1.224], [5.857, 9.192, 1.684], [6.576, 8.779, 5.275], [3.394, 3.642, 7.869], [7.474, 4.7, 3.418], [8.008, 8.483, 10.459], [0.281, 8.767, 7.529], [4.67, 2.692, 4.452], [5.161, 6.111, 1.095], [2.291, 4.363, 2.4], [0.114, 7.239, 0.964], [8.603, 0.631, 1.05], [0.689, 10.488, 10.8], [5.926, 0.532, 6.394], [1.308, 7.421, 4.229], [0.936, 4.187, 5.14], [2.778, 0.433, 7.033], [9.399, 4.054, 0.512]], "Te": [[10.929, 2.39, 8.609], [1.239, 10.63, 3.821]]}}, "structure_relaxed_by_dft": {"cubic_cell_side_angstrom": 11.131, "positions_angstrom": {"O": [[1.811, 3.92, 6.708], [2.047, 5.62, 4.126], [7.561, 10.507, 6.201], [7.532, 10.167, 0.858], [2.167, 0.372, 5.208], [4.932, 1.638, 0.051], [11.044, 5.819, 5.451], [8.25, 8.001, 5.424], [0.466, 3.636, 3.153], [11.128, 7.566, 2.887], [4.593, 1.815, 2.88], [3.985, 7.264, 7.838], [5.932, 5.792, 8.627], [10.43, 3.341, 10.134], [6.053, 8.399, 7.25], [4.412, 10.795, 7.804], [4.74, 2.872, 8.918], [10.003, 2.377, 1.52], [6.802, 0.82, 8.07], [7.935, 3.941, 1.744], [3.188, 8.732, 9.647], [2.771, 4.916, 8.951], [8.533, 3.153, 4.104], [4.593, 7.809, 1.857], [0.223, 9.302, 9.421], [10.189, 10.35, 7.131], [0.974, 8.989, 0.862], [4.664, 10.594, 1.541], [1.778, 10.142, 7.533], [2.816, 3.349, 4.245], [9.906, 7.614, 7.32], [6.597, 9.182, 3.374], [4.17, 1.831, 6.264], [0.647, 8.562, 5.611], [7.3, 5.854, 6.616], [5.524, 7.193, 5.125], [2.609, 2.84, 1.274], [2.189, 0.464, 2.56], [2.323, 1.856, 8.104], [10.787, 2.837, 5.342], [0.217, 0.851, 9.556], [8.034, 7.228, 9.158], [6.683, 7.689, 0.517], [4.066, 5.027, 2.151], [1.532, 5.784, 1.542], [7.745, 1.955, 11.094], [8.732, 5.783, 4.247], [10.897, 0.627, 3.927], [5.18, 10.254, 5.411], [6.019, 9.267, 9.86], [5.804, 4.407, 0.075], [4.024, 6.47, 10.705], [1.03, 6.781, 10.461], [8.545, 0.868, 2.872], [8.382, 5.055, 10.434], [10.228, 5.489, 1.198], [2.399, 0.21, 11.057], [9.253, 1.681, 8.099], [2.585, 8.473, 3.741], [10.284, 10.969, 0.663], [6.328, 1.788, 5.101], [8.547, 10.052, 9.399], [7.227, 3.448, 8.788], [6.593, 6.013, 2.385], [9.58, 7.962, 0.276], [4.44, 4.638, 6.567], [9.352, 5.021, 7.508], [1.442, 7.316, 7.923], [5.809, 4.188, 4.205]], "Ta": [[8.602, 11.031, 7.819], [10.052, 2.284, 3.507], [9.189, 6.363, 6.065], [4.75, 9.033, 8.598], [5.376, 6.302, 6.863], [6.126, 2.859, 10.29], [7.787, 5.237, 8.627], [2.59, 6.847, 9.429], [3.543, 1.082, 1.218], [5.852, 9.185, 1.677], [6.562, 8.79, 5.276], [3.396, 3.594, 7.842], [7.476, 4.706, 3.408], [7.995, 8.477, 10.462], [0.26, 8.748, 7.528], [4.671, 2.722, 4.447], [5.16, 6.111, 1.077], [2.289, 4.348, 2.389], [0.118, 7.218, 0.968], [8.621, 0.627, 1.085], [0.708, 10.462, 10.792], [5.915, 0.562, 6.416], [1.265, 7.384, 4.249], [0.932, 4.182, 5.123], [2.778, 0.413, 7.014], [9.383, 4.039, 0.52]], "Te": [[10.931, 2.391, 8.613], [1.257, 10.592, 3.788]]}}, "run_times": ["melt and quench on the learned potential PET-MAD-S 1.6 (with VASP's single points, to correct its pressure), 6 runs (97 to 101 atoms): 4,918 to 5,365 s each on 4 vCPUs (Intel Xeon).", "r²SCAN+rVV10 relaxation in VASP, 6 runs (97 to 101 atoms): 374 to 3,073 s each on 16 vCPUs (AMD EPYC, Intel Xeon).", "r²SCAN response to a field in VASP, 4 runs (97 to 101 atoms): 1,515 to 3,553 s each on 16 vCPUs (AMD EPYC, Intel Xeon).", "r²SCAN response to a field in VASP (again, by damped steps, as the Born charges had missed their sum rule) (97 atoms): 3,094 s on 16 vCPUs (AMD EPYC).", "r²SCAN+rVV10 force constants in VASP, 4 runs (97 to 101 atoms): 616 to 845 s each on 16 vCPUs (AMD EPYC, Intel Xeon).", "r²SCAN+rVV10 elastic constants in VASP, 6 runs (97 to 101 atoms): 1,151 to 1,505 s each on 16 vCPUs (AMD EPYC).", "HSE06 levels in VASP, 4 runs (97 to 101 atoms): 242 to 378 s each on 16 vCPUs (AMD EPYC, Intel Xeon).", "r²SCAN optical spectrum in VASP, 4 runs (97 to 101 atoms): 435 to 1,385 s each on 16 vCPUs (AMD EPYC, Intel Xeon)."]}